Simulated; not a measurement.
{"formula": "SrLa2Sc2O7", "space_group": "I4/mmm", "property": "band gap", "method": {"name": "HSE06, without phonons or spin–orbit coupling, but for the values that name the coupling", "program": "dft"}, "notes": ["Coordinates of k are in the reciprocal axes of the conventional cell."], "structure": {"cell": {"a": 4.054, "c": 20.763}, "sites": [["Sr", "2a", 0, 0, 0], ["La", "4e", 0, 0, 0.1827], ["Sc", "4e", 0, 0, 0.4023], ["O", "2b", 0, 0, 0.5], ["O", "4e", 0, 0, 0.2926], ["O", "8g", 0, 0.5, 0.1073]], "relaxed_in": "r²SCAN", "starting_structure": "a calculated one from the Materials Project"}, "values": {"band_gap_eV": 4.94, "gap_type": "indirect", "valence_top_at": "zone-boundary point k = (0.5, 0.5, 0)", "conduction_bottom_at": "zone-boundary point k = (0, 0, 1)", "least_direct_gap_eV": 5.06, "least_direct_gap_at": "zone-boundary point k = (0, 0, 1)", "band_gap_with_spin_orbit_eV": 4.94}, "ground_state": {"method": "r²SCAN", "program": "dft", "energy_above_hull_meV_per_atom": 42, "band_gap_eV": 3.87, "magnetic_order": "none"}, "notes_on_the_results": {"notes": ["Spin–orbit coupling doesn't change the gap in r²SCAN on this structure, and so is taken not to change HSE06's."], "on_the_method": {"known_error": "In our tests on crystals other than halides to which it gave 4 to 6 eV, HSE06 missed 14 measured band gaps by 0.4 eV on average, nearly always too narrow, and 28 edges of absorption by as much, either way."}}, "run_times": {"this_property": ["HSE06 single point with band energies (12 atoms, 49 k-points, bands at 4 k-points): 18 s on 16 vCPUs (AMD EPYC).", "r²SCAN+SOC single point with band energies (12 atoms, 64 k-points, with a search for the band edges over many further k-points): 18 s on 16 vCPUs (AMD EPYC).", "Together these used 9.6 vCPU-minutes.", "Of these, the runs added for a study of the band edges with spin–orbit coupling (methods run: r²SCAN+SOC) used 4.8 vCPU-minutes.", "A calculation may also rest on runs that weren't added for it."]}}